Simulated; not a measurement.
{"formula": "KAgZnSe2", "space_group": "Cmme", "property": "relaxed structure and formation energy", "method": {"name": "r²SCAN+rVV10", "program": "dft"}, "notes": ["A learned potential took the relaxation's first steps, and DFT finished it. No distortion of lower symmetry was looked for, except any that an order of spins or orbitals brings, so the crystal may be unstable against one.", "The hull is built from a list of measured and predicted phases of these elements, in the same method. Most of those were relaxed by a learned potential and then loosely by DFT, which in a few left the potential's cell as it was.", "In our tests the cohesive energies of 22 transition metals missed by 0.4 eV per atom on average, and a compound carries its elements' errors in proportion.", "The formation energy is relative to bcc K, fcc Ag, hcp Zn and trigonal Se.", "Our list of phases has no other structure of this formula, so none was compared.", "r²SCAN+rVV10 puts Cu's and Ag's filled d levels too high, so such a compound's gap is typically 0.6 to 1.1 eV too narrow, and can close."], "structure": {"cell": {"a": 5.838, "b": 13.692, "c": 6.526}, "sites": [["K", "4g", 0, 0.25, 0.2593], ["Ag", "4c", 0, 0, 0], ["Zn", "4b", 0.25, 0, 0.5], ["Se", "8m", 0, 0.1122, 0.7017]], "relaxed_in": "r²SCAN+rVV10", "before_relaxation": {"source": "a calculated one from the Alexandria database", "space_group": "Cmme", "cell": {"a": 6.009, "b": 13.848, "c": 6.717}, "sites": [["K", "4g", 0, 0.25, 0.269], ["Ag", "4c", 0, 0, 0], ["Zn", "4b", 0.25, 0, 0.5], ["Se", "8m", 0, 0.1094, 0.7014]]}}, "values": {"formation_energy_eV_per_atom": -0.79, "energy_above_hull_meV_per_atom": 43, "cohesive_energy_eV_per_atom": 3.03, "band_gap_eV": 1.74, "gap_is_direct": true, "least_direct_gap_eV": 1.74, "density_g_per_cm3": 4.72, "volume_Å3_per_atom": 26.08, "magnetic_order": "none", "dimensions_of_bonding": 3, "is_polar": false, "nearest_neighbours_Å": {"Ag–Se": 2.48, "Zn–Se": 2.49, "K–Se": 3.45}, "neighbours": {"K": "8 Se (2 at 3.45, 4 at 3.49 and 2 at 4.10 Å), 2 Ag at 3.82 Å and 4 Zn at 4.04 Å [distorted KSe₈ cube]", "Ag": "2 Se at 2.48 Å (180° apart) and 2 Ag at 2.92 Å", "Zn": "4 Se at 2.49 Å and 2 Zn at 2.92 Å [ZnSe₄ tetrahedron, angles 104 to 116°]", "Se": "1 Ag at 2.48 Å, 2 Zn at 2.49 Å and 4 K (1 at 3.45, 2 at 3.49 and 1 at 4.10 Å)"}, "shortest_distances_of_other_pairs_Å": {"Ag–Zn": 3.57}, "lowest_mixture_of_other_formulas": [{"formula": "K2Ag4Se3", "space_group": "C2/m", "share_of_atoms": 0.45, "formation_energy_eV_per_atom": -0.612, "structure_is_from": "the Materials Project"}, {"formula": "K2Zn3Se4", "space_group": "Ibam", "share_of_atoms": 0.45, "formation_energy_eV_per_atom": -1.054, "structure_is_from": "the Materials Project"}, {"formula": "ZnSe", "space_group": "F-43m", "share_of_atoms": 0.1, "formation_energy_eV_per_atom": -0.828, "structure_is_from": "the Materials Project"}], "energy_above_that_mixture_meV_per_atom": 43}, "notes_on_the_results": {"notes": ["Through its 4 Se, Zn shares edges with 2 Zn. That count leaves out K and Ag.", "No moments survive from a start with parallel spins.", "The band gap is direct, at Γ."], "on_the_method": {"known_error": "On compounds with a large volume per atom in our tests, it missed measured formation enthalpies by 0.06 eV per atom and volumes by 1.7% on average. Its competing phases and elements may have used any of our builds. Put on one zero, their energies agreed within 0.13 meV per atom in nine of ten, but about one magnetic run in fifty ended in another state."}}, "run_times": {"relaxation_and_ground_state": ["The learned potential PET-MAD, first guess at the structure, which DFT may not use (10 atoms): 10 s on 4 vCPUs (Intel Xeon).", "r²SCAN+rVV10 single point, 2 runs (10 atoms): 10 s (36 k-points, spin-polarised) and 19 s (160 k-points) on 4 vCPUs (Intel Xeon).", "r²SCAN+rVV10 relaxation (10 atoms, 36 k-points, 6 steps): 18 s on 4 vCPUs (Intel Xeon).", "r²SCAN+rVV10 single point with band energies (10 atoms, 36 k-points, bands at 63 k-points): 6 s on 16 vCPUs (Intel Xeon).", "r²SCAN+rVV10 single point with band energies (10 atoms, 36 k-points, bands at 4 k-points): 12 s on 4 vCPUs (Intel Xeon).", "Together these used 6.2 vCPU-minutes."]}}